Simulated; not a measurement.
{"formula": "Zr3Ga3Al", "space_group": "C2/m", "property": "plasma frequency and Fermi velocity", "method": {"name": "r²SCAN", "program": "The DFT code and BoltzTraP2 26.3.1", "known_error": "In our tests on 28 metals, its plasma frequencies missed the measured ones by 13% in the median and were mostly too high, most of all in the magnets Fe and FeSn, at 1.7 and 2.6 times the measured."}, "notes": ["BoltzTraP2 interpolated the bands from 5514 irreducible k-points. The sums over the Fermi surface are at 300 K, without spin–orbit coupling. The plasma frequency is Drude's, unscreened. All electrons are taken to have one mean free path λ, which isn't calculated. Correlations that make electrons heavier are left out."], "values": {"plasma_frequency_eV": 2.37, "rms_fermi_velocity_1e5_m_per_s": 3.01, "resistivity_times_mean_free_path_1e-16_ohm_m2": 28.5, "lowest_plasma_frequency_eV": 2.15, "highest_plasma_frequency_eV": 2.61, "resistivity_times_mean_free_path_along_best_axis_1e-16_ohm_m2": 26.1, "resistivity_times_mean_free_path_along_worst_axis_1e-16_ohm_m2": 31.7}, "structure": {"cell": {"a": 10.323, "b": 3.971, "c": 13.409, "beta": 108.95}, "sites": [["Zr", "4i", 0.0112, 0, 0.3736], ["Zr", "4i", 0.1104, 0, 0.9247], ["Zr", "4i", 0.2402, 0, 0.2264], ["Ga", "4i", 0.3716, 0, 0.4575], ["Ga", "4i", 0.3859, 0, 0.9249], ["Ga", "4i", 0.4869, 0, 0.7772], ["Al", "4i", 0.2709, 0, 0.6175]], "relaxed_in": "r²SCAN", "starting_structure": "a calculated one from the Alexandria database"}, "ground_state": {"method": "r²SCAN", "program": "dft", "energy_above_hull_meV_per_atom": 15, "magnetic_order": "none"}, "notes_on_the_results": {"notes": ["The plasma frequency is 2.61 eV at 6° from c, 2.34 at 6° from the normal to the bc plane and 2.15 along b, with a root mean square of 2.37. On their own k-mesh, these sums have 0.44 states per eV and atom at the Fermi level.", "The resistivity times λ is 26.1 × 10⁻¹⁶ Ω m² at 15° from c, 28.3 at 15° from the normal to the bc plane and 31.7 along b, with a harmonic mean of 28.5."]}, "run_times": {"this_property": ["r²SCAN single point with band energies, 11 runs (14 atoms, 200 k-points): from 15 s (bands at 82 k-points) to 2.2 min (bands at 1,838 k-points) on 16 vCPUs, summing to 9.4 min.", "BoltzTraP2, band interpolation and Boltzmann transport, 4 runs (14 atoms, 7 bands): from 3 s (82 irreducible k-points) to 13 s (1,796 irreducible k-points) on 4 vCPUs (Intel Xeon), summing to 22 s.", "BoltzTraP2, band interpolation and Boltzmann transport (14 atoms, 7 bands, 5,514 irreducible k-points): 79 s on 32 vCPUs (AMD EPYC).", "Together these used 3.2 vCPU-hours."]}}